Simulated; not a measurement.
{"formula": "SrAl2Ge2", "space_group": "I4/mmm", "property": "electric field gradients and quadrupole couplings", "method": {"name": "r²SCAN", "program": "dft", "known_error": "In our tests on 74 crystals, 83 quadrupole couplings of various elements lay typically 10% from the measured ones, and within 25% four times in five, though small ones can be far off."}, "notes": ["The gradients are for atoms at rest. Vzz is the tensor's principal value of largest size. A coupling is the size of eQVzz/h, for the isotope's tabulated quadrupole moment Q (Stone, IAEA, INDC(NDS)-0833, 2021)."], "caution": "Some of these results are doubtful; see the notes after them.", "values": {"sites": {"Sr": {"Vzz_1e21_V_per_m2": 0.2, "asymmetry": 0.0, "isotope": "87Sr", "quadrupole_coupling_size_MHz": 1.5, "highest_NQR_line_MHz": 0.25}, "Al": {"Vzz_1e21_V_per_m2": 0.27, "asymmetry": 0.0, "Vzz_axis": "along c", "isotope": "27Al", "quadrupole_coupling_size_MHz": 0.966, "highest_NQR_line_MHz": 0.29}, "Ge": {"Vzz_1e21_V_per_m2": 2.04, "asymmetry": 0.0, "isotope": "73Ge", "quadrupole_coupling_size_MHz": 9.66, "highest_NQR_line_MHz": 1.61}}}, "structure": {"cell": {"a": 4.094, "c": 13.345}, "sites": [["Sr", "2a", 0, 0, 0], ["Al", "4d", 0, 0.5, 0.25], ["Ge", "4e", 0, 0, 0.3673]], "relaxed_in": "r²SCAN", "starting_structure": "a calculated one from the Alexandria database"}, "ground_state": {"method": "r²SCAN", "program": "dft", "energy_above_hull_meV_per_atom": 78, "magnetic_order": "none"}, "notes_on_the_results": {"notes": ["By Löwdin's projections, Al's p orbital along the axis of Vzz holds 0.66 electrons, and the two across it 0.62 each on average. These counts move charge from anions to cations, so they compare only between sites with like neighbours, and to about 0.03 electron. In our tests an imbalance of under 0.2 electron followed the gradient poorly.", "At Sr and Ge, a coarser mesh of k-points may change the gradient by up to a quarter, or by 0.04 × 10²¹ V/m² where it is small.", "The remaining notes are on the crystal's structure and ground state.", "The crystal lies 78 meV per atom above another structure of this formula, one from the Materials Project in space group P-3m1."]}, "run_times": {"this_property": ["r²SCAN single point with electric field gradients, 2 runs (5 atoms): 6 s (1,728 k-points) and 10 s (3,456 k-points) on 4 vCPUs (AMD EPYC).", "r²SCAN single point (5 atoms, 800 k-points): 5 s on 4 vCPUs (AMD EPYC).", "Together these used 84 vCPU-seconds."]}}